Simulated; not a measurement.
{"formula": "CrFe3Al2", "space_group": "Cmmm", "property": "electric field gradients and quadrupole couplings", "method": {"name": "r²SCAN", "program": "dft", "known_error": "In our tests on 74 crystals, none a known magnet or with a U, 83 quadrupole couplings lay typically 10% from the measured ones, but small ones can be far off, and in four salts with nearly degenerate d orbitals Fe's Mössbauer splittings were mostly 1.6 to 3 times too large."}, "notes": ["The gradients are for atoms at rest. Vzz is the tensor's principal value of largest size. A coupling is the size of eQVzz/h, for the isotope's tabulated quadrupole moment Q (Stone, IAEA, INDC(NDS)-0833, 2021). A site's number counts its element's sites in the structure's order.", "The gradients are those of the magnetic state, whose order, uneven filling of the orbitals or slight distortion can give a site a gradient or an asymmetry that the structure's symmetry forbids. Where it makes a site's atoms differ, the largest is given. An NQR line leaves out the hyperfine field of that order, which would split it.", "The remaining notes are on the crystal's structure and ground state.", "r²SCAN puts the magnetic metals Cr, Fe and Co too low in energy beside many of their compounds, so one that has been made can seem unstable, most of all where that element is among its competing phases.", "r²SCAN can give a metal moments that are too large, or that the real one lacks, and can choose the wrong order."], "caution": "Some of these results are doubtful; see the notes after them.", "values": {"sites": {"Cr": {"Vzz_1e21_V_per_m2": -0.83, "asymmetry": 0.55, "isotope": "53Cr", "quadrupole_coupling_size_MHz": 3.0, "highest_NQR_line_MHz": 1.57}, "Fe1": {"Vzz_1e21_V_per_m2": 1.49, "asymmetry": 0.4}, "Fe2": {"Vzz_1e21_V_per_m2": 1.53, "asymmetry": 0.89}, "Al1": {"Vzz_1e21_V_per_m2": 1.19, "asymmetry": 0.73, "Vzz_axis": "along c", "isotope": "27Al", "quadrupole_coupling_size_MHz": 4.2, "highest_NQR_line_MHz": 1.16}, "Al2": {"Vzz_1e21_V_per_m2": -0.72, "asymmetry": 0.59, "Vzz_axis": "at 37° to its shortest bond (to Fe)", "isotope": "27Al", "quadrupole_coupling_size_MHz": 2.57, "highest_NQR_line_MHz": 0.728}, "Al3": {"Vzz_1e21_V_per_m2": -1.33, "asymmetry": 0.42, "Vzz_axis": "along c", "isotope": "27Al", "quadrupole_coupling_size_MHz": 4.73, "highest_NQR_line_MHz": 1.37}}}, "structure": {"cell": {"a": 4.127, "b": 12.405, "c": 5.674}, "sites": [["Cr", "4i", 0, 0.161, 0], ["Fe", "4k", 0, 0, 0.2437], ["Fe", "8n", 0, 0.3287, 0.2361], ["Al", "2b", 0.5, 0, 0], ["Al", "2c", 0.5, 0, 0.5], ["Al", "4j", 0, 0.1653, 0.5]], "relaxed_in": "r²SCAN", "starting_structure": "a calculated one from the Alexandria database"}, "ground_state": {"method": "r²SCAN", "program": "dft", "energy_above_hull_meV_per_atom": 162, "magnetic_order": "antiferromagnetic"}, "notes_on_the_results": {"notes": ["By Löwdin's projections, Al1's p orbital along the axis of Vzz holds 0.79 electrons, and the two across it 0.94 each on average; Al2's p orbital along the axis of Vzz holds 0.85 electrons, and the two across it 0.82 each on average; Al3's p orbital along the axis of Vzz holds 0.99 electrons, and the two across it 0.83 each on average. These counts move charge from anions to cations, so they compare only between sites with like neighbours, and to about 0.03 electron. So small an imbalance says little about the gradient.", "At Cr, Fe1 and Fe2, a coarser mesh of k-points may change the gradient by up to a quarter, or by 0.04 × 10²¹ V/m² where it is small.", "Where the asymmetry is near 1, Vzz's sign and axis say little.", "The remaining notes are on the crystal's structure and ground state.", "In its magnetic order, a distortion strains the crystal by up to 1.5% and shifts atoms by up to 0.02 Å, which is averaged out in the structure that is given."]}, "run_times": {"this_property": ["r²SCAN single point with electric field gradients, 2 runs (24 atoms, spin-polarised): 3.2 min (288 k-points) and 8.0 min (640 k-points) on 16 vCPUs (Intel Xeon).", "r²SCAN single point (24 atoms, 288 k-points, spin-polarised): 3.4 min on 16 vCPUs (Intel Xeon).", "Together these used 3.9 vCPU-hours."]}}